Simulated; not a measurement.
{"formula": "Sr4SnO6", "space_group": "R-3c", "property": "band gap", "method": {"name": "HSE06, without phonons or spin–orbit coupling, but for the values that name the coupling", "program": "dft"}, "notes": ["The change that spin–orbit coupling makes to the gap is from HSE06 made self-consistent with it.", "Coordinates of k are in the reciprocal axes of the conventional cell."], "structure": {"cell": {"a": 9.895, "c": 12.044}, "sites": [["Sr", "6a", 0, 0, 0.25], ["Sr", "18e", 0.3597, 0, 0.25], ["Sn", "6b", 0, 0, 0], ["O", "36f", 0.0275, 0.1851, 0.3987]], "relaxed_in": "r²SCAN", "starting_structure": "a calculated one from the Alexandria database"}, "values": {"band_gap_eV": 4.69, "gap_type": "indirect, but nearly direct", "valence_top_at": "zone-boundary point k = (0.5, 0.5, 0)", "conduction_bottom_at": "Γ", "least_direct_gap_eV": 4.72, "least_direct_gap_at": "Γ", "band_gap_with_spin_orbit_eV": 4.69, "gap_type_with_spin_orbit": "indirect", "least_direct_gap_with_spin_orbit_eV": 4.72}, "ground_state": {"method": "r²SCAN", "program": "dft", "energy_above_hull_meV_per_atom": 25, "band_gap_eV": 3.74, "band_gap_with_spin_orbit_eV": 3.74, "magnetic_order": "none"}, "notes_on_the_results": {"on_the_method": {"known_error": "In our tests on crystals other than halides to which it gave 4 to 6 eV, HSE06 missed 14 measured band gaps by 0.4 eV on average, nearly always too narrow, and 28 edges of absorption by as much, either way."}}, "run_times": {"this_property": ["HSE06 single point with band energies, 2 runs (22 atoms, 3×3×3 k-mesh): 27 s (bands at 2 k-points) and 28 s (bands at 3 k-points) on 16 vCPUs (AMD EPYC).", "HSE06+SOC single point with band energies (22 atoms, 3×3×3 k-mesh, bands at 2 k-points): 3.5 min on 16 vCPUs (AMD EPYC).", "Together these used 70 vCPU-minutes."]}}